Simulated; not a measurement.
{"formula": "LaSe2F", "space_group": "Cm", "property": "spin–orbit splittings at the band edges", "method": {"name": "r²SCAN with spin–orbit coupling", "program": "dft", "known_error": "In our tests on 11 semiconductors with no atom heavier than tellurium, r²SCAN's split-off energies were typically 5% under the measured ones (in Carrier and Wei, arXiv:cond-mat/0403409), while its gaps are usually too narrow, and its spin splittings have had only one test against measurement (Sakano et al., arXiv:1205.3005)."}, "notes": ["The bands, and so the gap, were made self-consistent with spin–orbit coupling, with no atom moved.", "Coordinates of k are in the reciprocal axes of the conventional cell."], "caution": "Some of these results are doubtful; see the notes after them.", "values": {"r²SCAN_gap_without_the_coupling_eV": 0.38, "r²SCAN_gap_with_the_coupling_eV": 0.37, "valence_top_at": "zone-boundary point k = (1, 0, −0.5)", "conduction_bottom_at": "near k = (1, 0, −0.02)", "valence_spin_splitting_meV": 0, "valence_spin_splitting_coefficient_α_eV_Å": 0.08, "conduction_spin_splitting_meV": 5, "conduction_spin_splitting_coefficient_α_eV_Å": 0.17}, "structure": {"cell": {"a": 10.727, "b": 4.204, "c": 8.986, "beta": 114.88}, "sites": [["La", "2a", 0, 0, 0], ["La", "2a", 0.408, 0, 0.5745], ["Se", "2a", 0.1326, 0, 0.6131], ["Se", "2a", 0.2567, 0, 0.9073], ["Se", "2a", 0.4883, 0, 0.2603], ["Se", "2a", 0.7186, 0, 0.2818], ["F", "2a", 0.524, 0, 0.8715], ["F", "2a", 0.8872, 0, 0.7024]], "relaxed_in": "r²SCAN", "starting_structure": "a calculated one from the Alexandria database"}, "ground_state": {"method": "r²SCAN", "program": "dft", "energy_above_hull_meV_per_atom": 79, "magnetic_order": "none"}, "notes_on_the_results": {"notes": ["r²SCAN's gap with the coupling, 0.37 eV, is well under HSE06's with spin–orbit coupling, 0.87, which can make the spin splittings many times too large.", "Without the coupling, neither edge is a threefold level that lies clear of the other bands, so no split-off energy is given.", "Spins at the valence edge: the band's two branches lie within 1 meV of each other. Near the zone-boundary point k = (1, 0, −0.5) they part by 2αk, with a linear coefficient α of 0.08 eV Å along [0 1 0] and next to nothing across it. The spins keep mostly to one axis, roughly along [3 0 1]. Their component along it makes up 95% of their squared length, with each direction of k weighted by its splitting squared. Rashba's pattern makes up 42% of the spins' squared length, with the same weights.", "Spins at the conduction edge: the band's two branches lie 5.3 meV apart. The edge lies 0.016 Å⁻¹ from the zone-boundary point k = (1, 0, 0), where time reversal makes them meet, and 1.2 meV lower than the band there. Near that point they part by 2αk, with a linear coefficient α of 0.17 eV Å along [1 0 2], 0.12 along [0 1 0], and next to nothing at right angles to both. The spins mix Rashba's pattern with Dresselhaus's. Their component along any one axis makes up at most 67% of their squared length, with each direction of k weighted by its splitting squared. Rashba's pattern makes up 77% of the spins' squared length, with the same weights.", "The remaining notes are on the crystal's structure and ground state.", "In r²SCAN, a gap as narrow as this crystal's is often half the real one, or less."]}, "run_times": {"this_property": ["r²SCAN+SOC single point with band energies (8 atoms, 100 k-points, with a search for the band edges over many further k-points): 46 s on 16 vCPUs (Intel Xeon)."]}}